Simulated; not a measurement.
{"material": "amorphous SiO₂/largely crystalline HfO₂ with an oxide layer of Dy, at 10.9×10¹⁴ cations/cm²", "family": "thinner and thicker dipole layers between amorphous silica and largely crystalline hafnia", "design": {"dopant": "Dy", "codopant": null, "share": 50, "cations": 12}, "added_cations_1e14_per_cm2": {"Dy": 10.88}, "method": "Learned potentials made this structure. NEP89 quenched the two films, and PET-MAD relaxed them, and then, with every mass set to 25 u, melted the middle of the stack at 5000 K, held it at 3200 K for 4.5 ps, cooled it to 1400 K in 9 ps and then to 100 K, and relaxed it. r²SCAN in our DFT code at 500 eV (PAW, Γ point, dipole correction) then relaxed it for up to 12 steps, towards 0.12 eV/Å. Atoms tagged 0 stayed where the potentials put them, and those tagged 2 moved as one body. The undoped stacks' and crystalline oxides' values were calculated beforehand in our DFT code, with the same PAW files. A threshold shift is the vacuum step of a blank, which is the same stack with a layer of HfO₂, less this stack's. The learned potential is poor for open 4f shells, so it melted Y in place of Dy, and only the DFT relaxation tells the two apart. There Dy is trivalent, with its 4f electrons held in the core, so their levels are left out of the gap. The blank's layer has as many cations as this one. What HSE06 adds to the blank is taken from a blank with eight. No cell was tested for whether bonds still join the silica to the hafnia.", "check_against_measurements": "At this dose the method failed its check. With La, Al and Y, mean shifts from the blank were 0.37 V off, where predicting no shift gives 0.29, though the three came out in the measured order. From the stack with no layer, which wasn't the check's zero, they were 0.20 V off. The measured values were interpolated or scaled from other doses, and the other elements and quantities are unchecked at this one. Measured with Dy alone, in other stacks: about −0.25 V from a 1 nm cap, of which an unknown share reached the interface (Van Elshocht et al., Journal of Vacuum Science and Technology B 27, 209, 2009).", "limits": "There is no silicon channel, gate metal or fixed charge, and the layer was put at the interface by hand. The potentials have no explicit long-range electrostatics. PET-MAD's energies favour large dipoles more than r²SCAN's do, so it probably exaggerates differences between layers. The slab's free faces can set its gap. The melt's height is fixed by an assumed volume for each oxide, which the added thickness mostly repeats.", "note": "This is one small glass. Its step scatters from glass to glass by 0.6 to 1.2 V, depending on the layer, so only the mean of many is a prediction. A state's shares are as our DFT code divides it among the atoms, and another division would give other shares.", "caution": "Some of these results are doubtful; see the notes after them.", "zero_of_the_shifts": "The blank only adds HfO₂ to HfO₂, which should shift nothing, yet its vacuum step lies 0.41 ± 0.05 V from that of the stack with no layer, for an unknown cause. So the zero of these shifts is unsure by about that much, and those from the blank were mostly more negative than the measured ones.", "threshold_shift_of_all_cells_V": {"mean": -0.648, "standard_error": 0.07, "cells": 127, "mean_from_the_stack_with_no_layer": -0.243}, "r2SCAN": {"vacuum_step_hafnia_less_silica_eV": -0.548, "slab_gap_eV": 3.751, "highest_filled_state_shares": {"Si": 0.0, "O": 0.93, "Hf": 0.03, "Dy": 0.04}, "lowest_empty_state_shares": {"Si": 0.0, "O": 0.45, "Hf": 0.55, "Dy": 0.0}, "threshold_shift_V": -0.715, "largest_force_left_eV_per_angstrom": 0.409, "dopants": {"Dy": {"effective_coordination_number": 5.11, "oxygen_bond_angstrom": 2.249, "share_of_its_oxygens_on_Si": 0.45, "share_of_its_oxygens_on_Hf": 0.5}}, "Si_O_Si_bridges": 40, "oxygens_on_one_Si": 16, "O_O_bonds": 0}, "structure_from_the_learned_potentials": {"cell_angstrom": [10.5, 10.5, 31.0], "elements": "Si Si O O Si O Si O Si Si O O O O O O Si O O Si O O Si O O O O O Si O O O O Si O O Si Si O O Si O Si Si O O Si Si O O O O O O Si O O O O O O O Si O O Si O Si Si O O Si O O O Hf Hf O Hf Hf O Hf Hf O O O O O O Hf O O O O O O O O O Hf Hf O O O Hf Hf O O O Hf O O O O Hf O Hf O O Hf Hf O Hf Hf Hf Hf O O O O O Hf O Hf O O O O O Hf O O O Hf Dy O O O O O O O Dy O Dy O O Dy O Dy O O Dy Dy O Dy O Dy O Dy O O Dy Dy", "tags": "101011110001111000100001101100000001100111100011101010011100011000010001112212221112122122111221222121121112122221211122121121211122221121211122111111111111111111111111111111", "positions_angstrom": [[9.117, 2.757, 11.886], [3.743, 7.962, 6.463], [0.314, 5.069, 16.404], [6.683, 7.696, 8.358], [1.83, 4.705, 16.049], [1.226, 7.748, 9.877], [6.142, 9.827, 12.392], [2.722, 5.64, 9.524], [7.82, 4.75, 7.516], [2.595, 2.684, 7.793], [5.491, 1.182, 6.63], [1.872, 0.573, 14.059], [2.356, 4.538, 12.417], [5.532, 0.596, 13.159], [6.118, 9.981, 10.764], [7.615, 5.301, 9.035], [2.109, 6.927, 8.773], [10.08, 1.79, 8.629], [6.251, 6.696, 10.842], [6.416, 6.373, 9.243], [4.412, 10.348, 8.592], [3.906, 3.559, 8.112], [4.159, 0.345, 7.055], [9.986, 8.427, 16.992], [5.395, 8.388, 12.733], [9.396, 4.462, 7.353], [4.455, 3.129, 13.119], [1.909, 8.936, 12.313], [6.806, 7.455, 6.747], [1.114, 6.364, 7.641], [6.284, 1.548, 9.126], [2.072, 2.208, 9.229], [2.573, 7.153, 5.611], [4.028, 4.717, 9.233], [5.128, 5.672, 8.58], [10.316, 3.117, 10.773], [10.479, 8.861, 9.564], [6.64, 1.864, 7.561], [7.368, 5.939, 6.491], [9.865, 2.878, 13.36], [1.237, 9.644, 13.62], [7.939, 3.799, 11.98], [9.091, 10.121, 12.106], [9.496, 8.738, 6.819], [3.752, 9.564, 6.163], [1.523, 3.654, 7.119], [5.357, 2.03, 14.0], [0.588, 1.928, 9.912], [4.445, 4.178, 10.7], [0.493, 5.216, 5.423], [1.315, 8.422, 14.674], [6.892, 3.44, 7.284], [8.788, 1.137, 11.635], [9.544, 8.254, 8.38], [1.056, 6.641, 6.049], [9.556, 9.15, 10.874], [0.884, 10.112, 9.177], [4.099, 1.051, 10.822], [3.296, 7.754, 8.028], [2.926, 1.389, 6.902], [8.011, 1.134, 7.163], [6.648, 10.003, 16.145], [3.956, 4.402, 12.235], [10.473, 7.84, 5.866], [5.292, 7.533, 6.131], [9.605, 1.288, 7.135], [10.063, 10.273, 6.753], [5.264, 0.561, 9.872], [0.107, 3.94, 6.415], [7.954, 8.522, 6.276], [10.096, 2.412, 6.027], [5.861, 6.818, 12.416], [5.931, 2.628, 21.43], [6.077, 9.199, 21.978], [1.997, 4.004, 23.76], [8.717, 0.503, 25.142], [7.138, 2.11, 19.768], [4.716, 7.509, 23.566], [3.47, 0.505, 25.151], [6.131, 2.255, 24.041], [3.984, 8.107, 16.719], [7.382, 9.58, 20.424], [4.379, 3.742, 18.092], [9.968, 4.007, 23.555], [2.958, 1.289, 20.809], [9.967, 0.506, 23.559], [4.766, 2.259, 25.518], [3.27, 3.842, 19.962], [4.716, 0.509, 23.563], [0.884, 5.755, 24.041], [0.685, 3.91, 19.7], [0.462, 0.589, 19.654], [6.199, 0.277, 19.329], [9.965, 7.506, 23.556], [1.996, 7.507, 23.761], [9.122, 0.446, 15.942], [10.014, 2.258, 25.515], [7.574, 9.256, 25.565], [7.574, 5.751, 25.57], [10.048, 0.262, 17.692], [6.131, 9.255, 24.043], [8.243, 0.857, 21.024], [1.5, 10.138, 17.137], [2.324, 2.256, 25.577], [10.137, 0.157, 21.401], [3.203, 10.299, 21.877], [6.068, 5.793, 21.945], [2.325, 9.256, 25.576], [3.583, 6.083, 21.147], [3.469, 7.506, 25.153], [7.246, 0.505, 23.75], [4.716, 4.013, 23.566], [1.996, 0.505, 23.763], [6.288, 7.897, 19.673], [0.883, 2.255, 24.045], [3.369, 1.961, 18.082], [5.084, 7.532, 21.277], [8.508, 9.565, 18.644], [10.015, 9.252, 25.516], [8.72, 7.502, 25.142], [10.015, 3.882, 21.44], [7.573, 2.253, 25.564], [1.844, 2.153, 19.366], [1.951, 5.583, 20.128], [0.882, 9.255, 24.044], [6.961, 5.517, 17.709], [7.246, 4.005, 23.751], [1.286, 7.022, 18.96], [0.446, 2.196, 21.888], [0.719, 2.121, 17.569], [7.243, 7.503, 23.758], [3.469, 4.005, 25.152], [10.015, 5.753, 25.512], [8.719, 4.003, 25.14], [0.7, 5.561, 21.712], [2.622, 4.631, 17.485], [4.766, 5.756, 25.527], [1.295, 9.574, 21.976], [2.323, 5.756, 25.572], [4.92, 4.319, 21.25], [5.626, 4.874, 19.36], [9.238, 8.883, 21.013], [4.768, 9.258, 25.522], [6.129, 5.753, 24.049], [1.445, 2.593, 13.074], [4.485, 5.913, 12.728], [5.189, 4.961, 16.657], [9.998, 5.978, 13.545], [6.81, 2.629, 14.382], [8.602, 1.849, 18.194], [3.702, 8.846, 20.716], [7.71, 9.557, 12.829], [9.718, 3.861, 17.86], [1.966, 3.324, 15.167], [5.665, 9.056, 17.766], [6.74, 7.24, 16.711], [10.112, 9.887, 13.35], [9.643, 7.679, 19.06], [1.116, 1.121, 11.272], [1.714, 8.008, 16.815], [7.971, 4.304, 16.476], [8.683, 5.813, 18.683], [7.174, 1.663, 16.371], [8.356, 4.63, 13.995], [2.526, 5.977, 15.206], [1.389, 6.568, 13.271], [6.108, 2.683, 18.073], [2.485, 1.336, 16.154], [8.464, 3.599, 20.335], [4.813, 6.618, 15.413], [4.605, 1.69, 15.392], [6.783, 6.358, 13.654], [8.429, 8.967, 15.51], [2.529, 10.125, 10.576]]}, "structure_after_r2SCAN": {"cell_angstrom": [10.5, 10.5, 31.0], "elements": "Si Si O O Si O Si O Si Si O O O O O O Si O O Si O O Si O O O O O Si O O O O Si O O Si Si O O Si O Si Si O O Si Si O O O O O O Si O O O O O O O Si O O Si O Si Si O O Si O O O Hf Hf O Hf Hf O Hf Hf O O O O O O Hf O O O O O O O O O Hf Hf O O O Hf Hf O O O Hf O O O O Hf O Hf O O Hf Hf O Hf Hf Hf Hf O O O O O Hf O Hf O O O O O Hf O O O Hf Dy O O O O O O O Dy O Dy O O Dy O Dy O O Dy Dy O Dy O Dy O Dy O O Dy Dy", "tags": "101011110001111000100001101100000001100111100011101010011100011000010001112212221112122122111221222121121112122221211122121121211122221121211122111111111111111111111111111111", "positions_angstrom": [[9.322, 2.781, 11.963], [3.743, 7.962, 6.463], [0.773, 4.577, 16.314], [6.683, 7.696, 8.358], [2.294, 4.289, 15.939], [1.208, 7.727, 9.846], [6.305, 9.79, 12.388], [2.726, 5.638, 9.531], [7.82, 4.75, 7.516], [2.595, 2.684, 7.793], [5.491, 1.182, 6.63], [2.164, 0.32, 13.741], [2.563, 4.368, 12.411], [5.7, 0.552, 13.188], [6.142, 9.994, 10.767], [7.615, 5.301, 9.035], [2.109, 6.927, 8.773], [10.08, 1.79, 8.629], [6.311, 6.717, 10.813], [6.416, 6.373, 9.243], [4.412, 10.348, 8.592], [3.906, 3.559, 8.112], [4.159, 0.345, 7.055], [10.683, 7.892, 16.732], [5.587, 8.35, 12.731], [9.396, 4.462, 7.353], [4.901, 3.188, 13.064], [2.208, 8.709, 12.052], [6.806, 7.455, 6.747], [1.114, 6.364, 7.641], [6.284, 1.548, 9.126], [2.072, 2.208, 9.229], [2.573, 7.153, 5.611], [4.028, 4.717, 9.233], [5.128, 5.672, 8.58], [10.484, 3.073, 10.802], [10.541, 8.874, 9.479], [6.64, 1.864, 7.561], [7.368, 5.939, 6.491], [10.167, 2.983, 13.38], [1.54, 9.372, 13.366], [8.176, 3.848, 12.029], [9.281, 10.083, 12.071], [9.496, 8.738, 6.819], [3.752, 9.564, 6.163], [1.523, 3.654, 7.119], [5.715, 2.046, 13.951], [0.62, 1.863, 9.885], [4.548, 4.16, 10.651], [0.493, 5.216, 5.423], [1.721, 8.163, 14.435], [6.892, 3.44, 7.284], [8.993, 1.16, 11.819], [9.544, 8.254, 8.38], [1.056, 6.641, 6.049], [9.586, 9.263, 10.709], [0.999, 10.046, 8.986], [4.096, 1.066, 10.816], [3.296, 7.754, 8.028], [2.926, 1.389, 6.902], [8.011, 1.134, 7.163], [7.174, 9.497, 15.734], [4.167, 4.356, 12.214], [10.473, 7.84, 5.866], [5.292, 7.533, 6.131], [9.605, 1.288, 7.135], [10.063, 10.273, 6.753], [5.28, 0.569, 9.894], [0.107, 3.94, 6.415], [7.954, 8.522, 6.276], [10.096, 2.412, 6.027], [6.005, 6.799, 12.387], [6.622, 1.863, 21.107], [6.765, 8.399, 21.503], [2.704, 3.264, 23.271], [9.424, -0.237, 24.653], [7.712, 1.39, 19.368], [5.422, 6.769, 23.077], [4.177, -0.235, 24.662], [6.838, 1.515, 23.552], [4.606, 7.716, 16.394], [8.057, 8.848, 20.002], [5.071, 2.93, 17.565], [10.675, 3.268, 23.066], [3.623, 0.528, 20.361], [10.674, -0.234, 23.07], [5.473, 1.519, 25.029], [3.947, 3.048, 19.543], [5.423, -0.231, 23.074], [1.591, 5.015, 23.552], [1.324, 3.236, 19.255], [1.077, -0.134, 19.199], [6.751, -0.445, 19.094], [10.672, 6.767, 23.067], [2.703, 6.767, 23.272], [9.724, -0.22, 15.554], [10.721, 1.518, 25.027], [8.281, 8.516, 25.076], [8.28, 5.011, 25.081], [10.621, -0.394, 17.288], [6.838, 8.515, 23.554], [8.917, 0.119, 20.532], [2.093, 9.668, 16.745], [3.03, 1.516, 25.088], [10.817, -0.541, 20.958], [3.896, 9.542, 21.405], [6.718, 5.031, 21.47], [3.032, 8.516, 25.087], [4.272, 5.322, 20.604], [4.176, 6.766, 24.664], [7.953, -0.235, 23.261], [5.423, 3.273, 23.077], [2.703, -0.234, 23.274], [6.928, 7.012, 19.16], [1.59, 1.515, 23.556], [3.882, 1.254, 17.693], [5.734, 6.761, 20.805], [8.936, 8.78, 18.145], [10.722, 8.512, 25.027], [9.427, 6.762, 24.653], [10.708, 3.208, 20.984], [8.28, 1.513, 25.076], [2.444, 1.457, 19.0], [2.663, 4.846, 19.536], [1.589, 8.515, 23.555], [7.505, 5.16, 17.638], [7.953, 3.266, 23.262], [2.005, 6.438, 18.563], [1.152, 1.497, 21.382], [1.224, 1.55, 17.204], [7.95, 6.763, 23.269], [4.176, 3.265, 24.663], [10.722, 5.013, 25.024], [9.426, 3.263, 24.652], [1.441, 4.844, 21.214], [3.196, 4.089, 17.291], [5.473, 5.016, 25.038], [1.975, 8.852, 21.489], [3.03, 5.016, 25.083], [5.543, 3.527, 20.842], [6.388, 3.9, 18.987], [9.925, 8.189, 20.562], [5.475, 8.518, 25.033], [6.836, 5.013, 23.56], [1.674, 2.379, 12.911], [4.641, 5.878, 12.703], [5.781, 4.532, 16.488], [10.017, 6.201, 13.999], [7.248, 2.437, 14.247], [9.153, 1.129, 17.786], [4.388, 8.108, 20.229], [7.884, 9.52, 12.715], [10.158, 3.208, 17.634], [2.379, 3.004, 14.917], [6.339, 8.565, 17.418], [7.382, 6.737, 16.339], [10.406, 9.57, 13.122], [10.369, 7.012, 18.716], [1.128, 0.927, 11.144], [2.404, 7.576, 16.58], [8.438, 3.884, 16.376], [9.296, 5.217, 18.524], [7.871, 1.018, 15.924], [8.517, 4.54, 14.124], [2.874, 5.659, 15.13], [1.503, 6.267, 13.384], [6.646, 1.732, 17.636], [2.881, 0.953, 15.804], [9.175, 2.832, 19.857], [5.313, 6.127, 15.214], [4.95, 1.858, 15.364], [6.966, 6.25, 13.55], [9.008, 8.166, 15.269], [2.63, 10.02, 10.4]]}, "notes_on_the_results": {"known_limit": "Where our DFT code holds a lanthanide's 4f shell in the core, it uses pslibrary's PAW files with an added f projector. That projector was set by agreement with VASP, so a repeat in VASP isn't wholly independent. "}, "run_times": ["melt and quench of 2 cells with the learned potential PET-MAD, 64 runs (174 atoms): 2,479 to 5,408 s each on 4 vCPUs (AMD EPYC, Intel Xeon).", "r²SCAN relaxation in our DFT code, 127 runs (174 atoms): 151 to 1,354 s each on 16 vCPUs (AMD EPYC, Intel Xeon).", "HSE06 single point in our DFT code, 4 runs (174 atoms): 646 to 1,273 s each on 16 vCPUs (AMD EPYC, Intel Xeon)."]}